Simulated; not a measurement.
{"formula": "Pd2TiIn", "space_group": "Fm-3m", "property": "formation and cohesive energy", "units": {"formation energy": "eV per atom", "cohesive energy": "eV per atom"}, "notes": ["These energies are for 0 K, without zero-point motion, and without spin–orbit coupling unless their method names it.", "The starting structure is a calculated one from the Materials Cloud three-dimensional crystals database, as copied in the data set Massive Atomic Diversity, with 4 atoms in the primitive cell.", "Each ground state has the lowest of a few collinear magnetic orders, which needn't be the real crystal's.", "A method without structure_from relaxed the crystal itself. Its time sums all of its runs on this crystal, with any search of magnetic orders. A method with structure_from starts from that ground state, whose runs its time leaves out, and so does one with relaxed_again_from, which then relaxes the crystal by its own method. Runs on elements and free atoms, which many crystals share, are mostly left out too. Machines differ, so like runs' times can differ severalfold. K-points are counted before symmetry."], "calculated": {"learned potentials": [{"method": "MACE-MPA-0 (a learned potential that was trained on PBE), at its own relaxed structure and not DFT's", "program": "UPET 0.3.1; MACE 0.3.16; ASE 3.30", "values": {"formation energy": -0.583}, "vCPU_hours": 0.55, "longest_run": "The learned potentials MACE-MPA-0, PET-MAD, PET-OMat and PET-OMATPES, relaxation in each (2 atoms): 41 s on 4 vCPUs (AMD EPYC)", "time_is_shared_with": ["PET-MAD", "PET-OMATPES", "PET-OMat"]}, {"method": "PET-MAD (a learned potential that was trained on r²SCAN), at its own relaxed structure and not DFT's", "program": "UPET 0.3.1; MACE 0.3.16; ASE 3.30", "values": {"formation energy": -0.612}, "vCPU_hours": 0.55, "longest_run": "The learned potentials MACE-MPA-0, PET-MAD, PET-OMat and PET-OMATPES, relaxation in each (2 atoms): 41 s on 4 vCPUs (AMD EPYC)", "time_is_shared_with": ["PET-OMATPES", "PET-OMat", "MACE-MPA-0"]}, {"method": "PET-OMat (a learned potential that was trained on PBE), at its own relaxed structure and not DFT's", "program": "UPET 0.3.1; MACE 0.3.16; ASE 3.30", "values": {"formation energy": -0.573}, "vCPU_hours": 0.55, "longest_run": "The learned potentials MACE-MPA-0, PET-MAD, PET-OMat and PET-OMATPES, relaxation in each (2 atoms): 41 s on 4 vCPUs (AMD EPYC)", "time_is_shared_with": ["PET-MAD", "PET-OMATPES", "MACE-MPA-0"]}, {"method": "PET-OMATPES (a learned potential that was trained on r²SCAN), at its own relaxed structure and not DFT's", "program": "UPET 0.3.1; MACE 0.3.16; ASE 3.30", "values": {"formation energy": -0.619}, "vCPU_hours": 0.55, "longest_run": "The learned potentials MACE-MPA-0, PET-MAD, PET-OMat and PET-OMATPES, relaxation in each (2 atoms): 41 s on 4 vCPUs (AMD EPYC)", "time_is_shared_with": ["PET-MAD", "PET-OMat", "MACE-MPA-0"]}], "the local density approximation": [{"method": "LDA", "program": "our DFT code", "notes": ["Its PAW files were made for PBE, and in tests two programs' LDA formation energies typically differed by 0.01 eV per atom, and by 0.02 in oxides."], "values": {"formation energy": -0.616}, "magnetic_order": "none", "vCPU_hours": 0.13, "longest_run": "Our DFT code, LDA single point (8 atoms, 256 k-points, spin-polarised, light settings): 13 s on 4 vCPUs (Intel Xeon)"}], "GGAs": [{"method": "AM05", "program": "VASP 6.6.1", "values": {"formation energy": -0.604}, "magnetic_order": "none"}, {"method": "BLYP", "program": "our DFT code", "values": {"formation energy": -0.504}, "magnetic_order": "none", "vCPU_hours": 0.12, "longest_run": "Our DFT code, BLYP single point (8 atoms, 256 k-points, spin-polarised, light settings): 12 s on 4 vCPUs (AMD EPYC)", "notes_on_the_results": {"notes": ["Its formation energy is from fcc Pd (space group Fm-3m, ferromagnetic in BLYP, unlike the real metal), hcp Ti (space group P6_3/mmc) and tetragonal In (space group I4/mmm)."]}}, {"method": "PBE", "program": "VASP 6.6.1", "values": {"formation energy": -0.569}, "magnetic_order": "none", "notes_on_the_results": {"notes": ["Its formation energy is from fcc Pd (space group Fm-3m, ferromagnetic in PBE, unlike the real metal), hcp Ti (space group P6_3/mmc) and tetragonal In (space group I4/mmm)."]}}, {"method": "PBE", "program": "our DFT code", "values": {"formation energy": -0.568}, "magnetic_order": "none", "vCPU_hours": 0.13, "longest_run": "Our DFT code, PBE relaxation (4 atoms, 8×8×8 k-mesh, spin-polarised, 5 steps): 10 s on 4 vCPUs (AMD EPYC)"}, {"method": "PBEsol", "program": "our DFT code", "values": {"formation energy": -0.604}, "magnetic_order": "none", "vCPU_hours": 0.12, "longest_run": "Our DFT code, PBEsol relaxation (4 atoms, 15×15×15 k-mesh, 4 steps): 13 s on 4 vCPUs (AMD EPYC)"}, {"method": "PBEsol", "program": "VASP 6.6.1", "values": {"formation energy": -0.606}, "magnetic_order": "none", "notes_on_the_results": {"notes": ["Its formation energy is from fcc Pd (space group Fm-3m, ferromagnetic in PBEsol, unlike the real metal), ω-Ti (space group P6/mmm; PBEsol puts this form 14 meV per atom lower than hcp Ti) and tetragonal In (space group I4/mmm)."]}}, {"method": "revPBE", "program": "our DFT code", "values": {"formation energy": -0.554}, "magnetic_order": "none", "vCPU_hours": 0.11, "longest_run": "Our DFT code, revPBE relaxation (4 atoms, 8×8×8 k-mesh, spin-polarised, 5 steps): 11 s on 4 vCPUs (Intel Xeon)", "notes_on_the_results": {"notes": ["Its formation energy is from fcc Pd (space group Fm-3m, ferromagnetic in revPBE, unlike the real metal), hcp Ti (space group P6_3/mmc) and tetragonal In (space group I4/mmm)."]}}, {"method": "RPBE", "program": "our DFT code", "values": {"formation energy": -0.547}, "magnetic_order": "none", "vCPU_hours": 0.12, "longest_run": "Our DFT code, RPBE single point (8 atoms, 256 k-points, spin-polarised, light settings): 12 s on 4 vCPUs (AMD EPYC)", "notes_on_the_results": {"notes": ["Its formation energy is from fcc Pd (space group Fm-3m, ferromagnetic in RPBE, unlike the real metal), hcp Ti (space group P6_3/mmc) and tetragonal In (space group I4/mmm)."]}}], "GGAs with dispersion forces": [{"method": "BEEF-vdW", "program": "VASP 6.6.1", "values": {"formation energy": -0.532}, "magnetic_order": "none", "notes_on_the_results": {"notes": ["Its formation energy is from fcc Pd (space group Fm-3m, ferromagnetic in BEEF-vdW, unlike the real metal), hcp Ti (space group P6_3/mmc) and tetragonal In (space group I4/mmm)."]}}, {"method": "optB86b-vdW", "program": "VASP 6.6.1", "values": {"formation energy": -0.585}, "magnetic_order": "none", "notes_on_the_results": {"notes": ["Its formation energy is from fcc Pd (space group Fm-3m, ferromagnetic in optB86b-vdW, unlike the real metal), ω-Ti (space group P6/mmm; optB86b-vdW puts this form 11 meV per atom lower than hcp Ti) and tetragonal In (space group I4/mmm)."]}}, {"method": "optB88-vdW", "program": "VASP 6.6.1", "values": {"formation energy": -0.567}, "magnetic_order": "none", "notes_on_the_results": {"notes": ["Its formation energy is from fcc Pd (space group Fm-3m, ferromagnetic in optB88-vdW, unlike the real metal), hcp Ti (space group P6_3/mmc) and tetragonal In (space group I4/mmm)."]}}, {"method": "PBE+D3", "program": "our DFT code", "values": {"formation energy": -0.59}, "magnetic_order": "none", "vCPU_hours": 0.11, "longest_run": "Our DFT code, PBE+D3 relaxation (4 atoms, 15×15×15 k-mesh, 4 steps): 11 s on 4 vCPUs (AMD EPYC)", "notes_on_the_results": {"notes": ["Its formation energy is from fcc Pd (space group Fm-3m), ω-Ti (space group P6/mmm; PBE+D3 puts this form 15 meV per atom lower than hcp Ti) and fcc In (space group Fm-3m, not its usual form)."]}}, {"method": "rev-vdW-DF2", "program": "VASP 6.6.1", "values": {"formation energy": -0.58}, "magnetic_order": "none", "notes_on_the_results": {"notes": ["Its formation energy is from fcc Pd (space group Fm-3m, ferromagnetic in rev-vdW-DF2, unlike the real metal), ω-Ti (space group P6/mmm; rev-vdW-DF2 puts this form 11 meV per atom lower than hcp Ti) and tetragonal In (space group I4/mmm)."]}}, {"method": "revPBE+D3", "program": "our DFT code", "values": {"formation energy": -0.593}, "magnetic_order": "none", "vCPU_hours": 0.14, "longest_run": "Our DFT code, revPBE+D3 single point (8 atoms, 256 k-points, spin-polarised, light settings): 13 s on 4 vCPUs (Intel Xeon)", "notes_on_the_results": {"notes": ["Its formation energy is from fcc Pd (space group Fm-3m), ω-Ti (space group P6/mmm; revPBE+D3 puts this form 19 meV per atom lower than hcp Ti) and fcc In (space group Fm-3m, not its usual form)."]}}, {"method": "rVV10", "program": "VASP 6.6.1", "values": {"formation energy": -0.527}, "magnetic_order": "none", "notes_on_the_results": {"notes": ["Its formation energy is from fcc Pd (space group Fm-3m, ferromagnetic in rVV10, unlike the real metal), hcp Ti (space group P6_3/mmc) and fcc In (space group Fm-3m, not its usual form)."]}}, {"method": "vdW-DF-cx", "program": "VASP 6.6.1", "values": {"formation energy": -0.599}, "magnetic_order": "none"}, {"method": "vdW-DF2", "program": "VASP 6.6.1", "values": {"formation energy": -0.441}, "magnetic_order": "none", "notes_on_the_results": {"notes": ["Its formation energy is from fcc Pd (space group Fm-3m, ferromagnetic in vdW-DF2, unlike the real metal), hcp Ti (space group P6_3/mmc) and tetragonal In (space group I4/mmm)."]}}, {"method": "vdW-DF3-opt2", "program": "VASP 6.6.1", "values": {"formation energy": -0.583}, "magnetic_order": "none", "notes_on_the_results": {"notes": ["Its formation energy is from fcc Pd (space group Fm-3m, ferromagnetic in vdW-DF3-opt2, unlike the real metal), ω-Ti (space group P6/mmm; vdW-DF3-opt2 puts this form 12 meV per atom lower than hcp Ti) and tetragonal In (space group I4/mmm)."]}}, {"method": "BEEF-vdW, with its ensemble's spread", "program": "VASP 6.6.1", "relaxed_again_from": "r²SCAN", "uncertainty_of_the_calculation": {"formation energy": 0.1}, "values": {"formation energy": -0.532}}], "meta-GGAs": [{"method": "LAK", "program": "VASP 6.6.1", "values": {"formation energy": -0.499}, "magnetic_order": "none", "notes_on_the_results": {"notes": ["Its formation energy is from fcc Pd (space group Fm-3m, ferromagnetic in LAK, unlike the real metal), ω-Ti (space group P6/mmm, ferrimagnetic in LAK, unlike the real metal; LAK puts this form 16 meV per atom lower than hcp Ti) and tetragonal In (space group I4/mmm)."]}}, {"method": "MS2", "program": "VASP 6.6.1", "values": {"formation energy": -0.612}, "magnetic_order": "none", "notes_on_the_results": {"notes": ["Its formation energy is from fcc Pd (space group Fm-3m, ferromagnetic in MS2, unlike the real metal), hcp Ti (space group P6_3/mmc) and tetragonal In (space group I4/mmm)."]}}, {"method": "revTPSS", "program": "VASP 6.6.1", "notes": ["In our tests this functional took one or more elements, which it isn't run on, to energies that seem too low by over 0.1 eV per atom. A compound could do the same."], "values": {"formation energy": -0.619}, "magnetic_order": "none", "notes_on_the_results": {"notes": ["Its formation energy is from fcc Pd (space group Fm-3m, ferromagnetic in revTPSS, unlike the real metal), ω-Ti (space group P6/mmm; revTPSS puts this form 11 meV per atom lower than hcp Ti) and tetragonal In (space group I4/mmm)."]}}, {"method": "r²SCAN", "program": "our DFT code", "values": {"formation energy": -0.619, "cohesive energy": 4.44}, "magnetic_order": "none", "vCPU_hours": 0.14, "longest_run": "Our DFT code, r²SCAN single point (8 atoms, 256 k-points, spin-polarised, light settings): 13 s on 4 vCPUs (AMD EPYC)", "notes_on_the_results": {"notes": ["Its formation energy is from fcc Pd (space group Fm-3m, ferromagnetic in r²SCAN, unlike the real metal; the moments lower it by about 10 meV per atom), ω-Ti (space group P6/mmm, lower in r²SCAN than its usual form) and tetragonal In (space group I4/mmm)."]}}, {"method": "r²SCAN", "program": "VASP 6.6.1", "values": {"formation energy": -0.62, "cohesive energy": 4.43}, "magnetic_order": "none", "notes_on_the_results": {"notes": ["Its formation energy is from fcc Pd (space group Fm-3m, ferromagnetic in r²SCAN, unlike the real metal; the moments lower it by about 10 meV per atom), ω-Ti (space group P6/mmm, lower in r²SCAN than its usual form) and tetragonal In (space group I4/mmm)."]}}, {"method": "r²SCAN", "program": "ABINIT 10.8.3", "values": {"formation energy": -0.613}, "magnetic_order": "none", "notes_on_the_results": {"notes": ["Its formation energy is from fcc Pd (space group Fm-3m, ferromagnetic in r²SCAN, unlike the real metal; the moments lower it by about 10 meV per atom), ω-Ti (space group P6/mmm, lower in r²SCAN than its usual form) and fcc In (space group Fm-3m)."]}}, {"method": "r²SCAN+D3", "program": "our DFT code", "values": {"formation energy": -0.633}, "magnetic_order": "none", "vCPU_hours": 0.091, "longest_run": "Our DFT code, r²SCAN+D3 relaxation (4 atoms, 15×15×15 k-mesh, 4 steps): 16 s on 4 vCPUs (Intel Xeon)", "notes_on_the_results": {"notes": ["Its formation energy is from fcc Pd (space group Fm-3m, ferromagnetic in r²SCAN+D3, unlike the real metal; the moments lower it by about 10 meV per atom), ω-Ti (space group P6/mmm; r²SCAN+D3 puts this form 22 meV per atom lower than hcp Ti) and fcc In (space group Fm-3m, not its usual form)."]}}, {"method": "r²SCAN+D4", "program": "our DFT code", "values": {"formation energy": -0.626}, "magnetic_order": "none", "vCPU_hours": 0.13, "longest_run": "Our DFT code, r²SCAN+D4 single point (8 atoms, 256 k-points, spin-polarised, light settings): 12 s on 4 vCPUs (AMD EPYC)", "notes_on_the_results": {"notes": ["Its formation energy is from fcc Pd (space group Fm-3m, ferromagnetic in r²SCAN+D4, unlike the real metal; the moments lower it by about 10 meV per atom), ω-Ti (space group P6/mmm; r²SCAN+D4 puts this form 18 meV per atom lower than hcp Ti) and fcc In (space group Fm-3m, not its usual form)."]}}, {"method": "r²SCAN+rVV10", "program": "our DFT code", "values": {"formation energy": -0.631, "cohesive energy": 4.74}, "magnetic_order": "none", "vCPU_hours": 0.11, "longest_run": "Our DFT code, r²SCAN+rVV10 relaxation (4 atoms, 8×8×8 k-mesh, spin-polarised, 4 steps): 14 s on 4 vCPUs (Intel Xeon)", "notes_on_the_results": {"notes": ["Its formation energy is from fcc Pd (space group Fm-3m, ferromagnetic in r²SCAN+rVV10, unlike the real metal; the moments lower it by about 10 meV per atom), ω-Ti (space group P6/mmm, lower in r²SCAN+rVV10 than its usual form) and fcc In (space group Fm-3m)."]}}, {"method": "SCAN", "program": "VASP 6.6.1", "values": {"formation energy": -0.654}, "magnetic_order": "none", "notes_on_the_results": {"notes": ["Its formation energy is from fcc Pd (space group Fm-3m, ferromagnetic in SCAN, unlike the real metal), ω-Ti (space group P6/mmm, ferrimagnetic in SCAN, unlike the real metal; SCAN puts this form 27 meV per atom lower than hcp Ti) and tetragonal In (space group I4/mmm)."]}}], "hybrid functionals": [{"method": "B3LYP", "program": "our DFT code", "values": {}, "magnetic_order": "ferromagnetic", "vCPU_hours": 2.5, "longest_run": "Our DFT code, B3LYP relaxation (4 atoms, 7×7×7 k-mesh, spin-polarised, 5 steps): 3.9 min on 16 vCPUs (AMD EPYC)", "notes_on_the_results": {"notes": ["Its formation energy is from fcc Pd (space group Fm-3m, ferromagnetic in the lowest state that our search found in B3LYP, unlike the real metal), hcp Ti (space group P6_3/mmc) and tetragonal In (space group I4/mmm)."]}}, {"method": "HSE06", "program": "our DFT code", "values": {"formation energy": -0.695}, "magnetic_order": "ferromagnetic", "vCPU_hours": 1.6, "longest_run": "Our DFT code, HSE06 relaxation (4 atoms, 7×7×7 k-mesh, spin-polarised, 4 steps): 2.3 min on 16 vCPUs (AMD EPYC)", "notes_on_the_results": {"notes": ["Its formation energy is from fcc Pd (space group Fm-3m, ferromagnetic in the lowest state that our search found in HSE06, unlike the real metal; the moments lower it by about 50 meV per atom), ω-Ti (space group P6/mmm, ferrimagnetic in the lowest state that our search found in HSE06, unlike the real metal; HSE06 puts this form 38 meV per atom lower than hcp Ti) and tetragonal In (space group I4/mmm)."]}}, {"method": "HSE06", "program": "VASP 6.6.1", "values": {"formation energy": -0.705}, "magnetic_order": "ferromagnetic", "notes_on_the_results": {"notes": ["Its formation energy is from fcc Pd (space group Fm-3m, ferromagnetic in the lowest state that our search found in HSE06, unlike the real metal; the moments lower it by about 50 meV per atom), ω-Ti (space group P6/mmm, antiferromagnetic in the lowest state that our search found in HSE06, unlike the real metal; HSE06 puts this form 54 meV per atom lower than hcp Ti) and tetragonal In (space group I4/mmm)."]}}, {"method": "HSE06+D3", "program": "our DFT code", "values": {"formation energy": -0.743}, "magnetic_order": "ferromagnetic", "vCPU_hours": 2.0, "longest_run": "Our DFT code, HSE06+D3 relaxation (4 atoms, 7×7×7 k-mesh, spin-polarised, 5 steps): 3.6 min on 16 vCPUs (AMD EPYC)", "notes_on_the_results": {"notes": ["Its formation energy is from fcc Pd (space group Fm-3m, ferromagnetic in the lowest state that our search found in HSE06+D3, unlike the real metal; the moments lower it by about 50 meV per atom), ω-Ti (space group P6/mmm, ferrimagnetic in the lowest state that our search found in HSE06+D3, unlike the real metal; HSE06+D3 puts this form 37 meV per atom lower than hcp Ti) and fcc In (space group Fm-3m, not its usual form)."]}}, {"method": "HSEsol", "program": "our DFT code", "values": {"formation energy": -0.725}, "magnetic_order": "ferromagnetic", "vCPU_hours": 2.2, "longest_run": "Our DFT code, HSEsol relaxation (4 atoms, 7×7×7 k-mesh, spin-polarised, 5 steps): 2.4 min on 16 vCPUs (AMD EPYC)", "notes_on_the_results": {"notes": ["Its formation energy is from fcc Pd (space group Fm-3m, ferromagnetic in the lowest state that our search found in HSEsol, unlike the real metal), ω-Ti (space group P6/mmm, ferrimagnetic in the lowest state that our search found in HSEsol, unlike the real metal; HSEsol puts this form 27 meV per atom lower than hcp Ti) and tetragonal In (space group I4/mmm)."]}}, {"method": "PBE0", "program": "our DFT code", "values": {}, "magnetic_order": "ferromagnetic", "vCPU_hours": 2.6, "longest_run": "Our DFT code, PBE0 relaxation (4 atoms, 7×7×7 k-mesh, spin-polarised, 4 steps): 4.1 min on 16 vCPUs (Intel Xeon)", "notes_on_the_results": {"notes": ["Its formation energy is from fcc Pd (space group Fm-3m, ferromagnetic in the lowest state that our search found in PBE0, unlike the real metal), ω-Ti (space group P6/mmm; PBE0 puts this form 12 meV per atom lower than hcp Ti) and tetragonal In (space group I4/mmm)."]}}, {"method": "r²SCAN0", "program": "our DFT code", "values": {}, "magnetic_order": "ferromagnetic", "vCPU_hours": 2.4, "longest_run": "Our DFT code, r²SCAN0 relaxation (4 atoms, 7×7×7 k-mesh, spin-polarised, 4 steps): 4.4 min on 16 vCPUs (AMD EPYC)", "notes_on_the_results": {"notes": ["Its formation energy is from fcc Pd (space group Fm-3m, ferromagnetic in the lowest state that our search found in r²SCAN0, unlike the real metal), ω-Ti (space group P6/mmm; r²SCAN0 puts this form 25 meV per atom lower than hcp Ti) and tetragonal In (space group I4/mmm)."]}}, {"method": "r²SCANh", "program": "our DFT code", "values": {}, "magnetic_order": "ferromagnetic", "vCPU_hours": 2.3, "longest_run": "Our DFT code, r²SCANh relaxation (4 atoms, 7×7×7 k-mesh, spin-polarised, 4 steps): 5.0 min on 16 vCPUs (AMD EPYC)", "notes_on_the_results": {"notes": ["Its formation energy is from fcc Pd (space group Fm-3m, ferromagnetic in the lowest state that our search found in r²SCANh, unlike the real metal), hcp Ti (space group P6_3/mmc) and tetragonal In (space group I4/mmm)."]}}], "the RPA": [{"method": "RPA", "program": "VASP 6.6.1", "structure_from": "r²SCAN", "qualified_as": {"formation energy": "from hcp Ti and fcc In"}, "uncertainty_of_the_calculation": {"formation energy": 0.03, "cohesive energy": 0.17}, "notes": ["The RPA's orbitals, r²SCAN's and not PBEsol's, were chosen here partly because they matched measured energies and volumes slightly better, in tests that may have included this crystal."], "values": {"formation energy": -0.65, "cohesive energy": 4.2}}]}, "without_a_value": [{"methods": ["r²SCAN-L in VASP"], "why": "Our set-up doesn't run it."}, {"methods": ["OFR2 in VASP"], "why": "Our set-up doesn't run it."}, {"methods": ["AFQMC on cohesion, on r²SCAN in our DFT code"], "why": "Our set-up doesn't run it: This set-up of AFQMC has no energy for a free atom of Pd."}, {"methods": ["diffusion Monte Carlo on cohesion, on r²SCAN in our DFT code"], "why": "Our set-up doesn't run it: As it's set up here, diffusion Monte Carlo takes only an insulator without moments, and this crystal isn't one."}]}